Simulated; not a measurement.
{"formula": "CsAuPuS3", "space_group": "Cmcm", "property": "refractive index and optical absorption", "method": {"name": "r²SCAN+rVV10 by independent particles, moved to HSE06's gap, without excitons, local fields, phonons or spin–orbit coupling", "program": "dft", "known_error": "We have no test on magnets, and in our tests on 54 other crystals with direct gaps over 1.2 eV, it missed the refractive index measured below the gap by 3% on average."}, "notes": ["Spin–orbit coupling, which is left out, splits a partly filled f shell, and may change the gap and this spectrum markedly.", "The onsets share the error of HSE06's gap. We have no test on such magnets, and in our tests on four magnetic dioxides of actinides HSE06 missed the measured gap by 0.3 eV on average.", "The remaining notes are on the crystal's structure and ground state.", "A partly filled 5f shell has several states in r²SCAN, and a calculation can end in one that is up to 0.1 eV per atom above the lowest, with another gap and another ranking of the magnetic orders.", "r²SCAN puts the filled 5f levels of plutonium too high and the empty ones too low, so the real gap may be much wider than r²SCAN's.", "r²SCAN+rVV10 can choose the wrong magnetic order, or give one to a crystal that really has none."], "caution": "Some of these results are doubtful; see the notes after them.", "structure": {"cell": {"a": 4.096, "b": 15.205, "c": 10.367}, "sites": [["Cs", "4c", 0, 0.2605, 0.25], ["Au", "4c", 0, 0.5553, 0.25], ["Pu", "4a", 0, 0, 0], ["S", "4c", 0, 0.9469, 0.25], ["S", "8f", 0, 0.3839, 0.5367]], "relaxed_in": "r²SCAN+rVV10", "starting_structure": "a calculated one from the Alexandria database"}, "values": {"refractive_index_at_long_wavelengths": 2.72, "electronic_permittivity": 7.4, "refractive_index_at_589_nm": 2.4, "refractive_index_at_589_nm_by_polarisation": {"along a": 2.61, "along b": 2.45, "along c": 2.56}, "birefringence_at_long_wavelengths": 0.722, "birefringence_at_589_nm": 0.166, "abbe_number": null, "onset_of_direct_absorption_at_1_per_μm_eV": 1.42, "onset_above_band_gap_eV": 0.2, "onset_of_direct_absorption_at_10_per_μm_eV": 1.62, "direct_absorption_at_589_nm_per_μm": 27, "efficiency_of_an_ideal_solar_cell_0.5_μm_thick_by_direct_absorption_percent": 27.3}, "ground_state": {"method": "r²SCAN+rVV10", "program": "dft", "energy_above_hull_meV_per_atom": 0, "magnetic_order": "ferromagnetic", "kind_of_order_is_decided_in_this_method": false}, "notes_on_the_results": {"notes": ["Every transition is moved up by 0.76 eV, which makes the least direct gap 1.33 eV, as in HSE06. The band gap in HSE06 is 1.22 eV, and without phonons nothing is absorbed between the two.", "The transition across r²SCAN+rVV10's least direct gap, at Γ, is forbidden or nearly so: its Kane energy 2|p|²/m is under 0.01 eV. The first transition at that point whose mean Kane energy is 1 eV or more lies 2.44 eV higher.", "Some polarisation reaches 1 per μm at 1.40 eV, and at 1.80 eV all of them do, a spread of 0.40 eV. By axis, it is first reached at 1.40 eV along a, 1.80 eV along b and 1.44 eV along c.", "Up to 8 eV, the mean ε₂, smoothed by 0.1 eV, has peaks of 8.0 at 2.0 eV, 6.3 at 5.4 eV and 5.5 at 6.4 eV.", "Light of 589 nm lies above the direct gap, so the index there is the real part of a complex one, which we haven't tested and which can change fast with the wavelength. The mean index doesn't rise from 656 nm to 486, where it is 4.01 and 2.07, so it has no Abbe number.", "Sunlight (AM1.5G) offers 39.2 mA/cm² above the band gap of 1.22 eV, of which a film 500 nm thick on a mirror, with no reflection at its front, absorbs 32.3 by direct transitions. With only the radiative loss of a perfect absorber with that gap, a film's efficiency would be 27.3%. That is as uncertain as the absorption near the edge.", "The shift exceeds the gap that it corrects, so the strength of the absorption near the edge is uncertain. Where that absorption is strong, the index is uncertain too, even at long wavelengths. In a magnet one shift for all transitions is crude, and those within an ion's own shell, which colour many such crystals, are missing. With Pu, spin–orbit coupling could lower the edge by anything from almost nothing to about 1.2 eV, and no value from this spectrum is corrected for that. If p, d or f levels of Au and Pu form a band edge, spin–orbit coupling mixes them, which can brighten a weak or forbidden transition, though not one that parity forbids, and can shrink the spread between polarisations. r²SCAN+rVV10 misplaces the f levels of Pu, so the transitions from or to them are unreliable.", "The remaining notes are on the crystal's structure and ground state.", "The ground state's moments on plutonium are the spins alone, without the orbital moments that spin–orbit coupling brings. The real moments on plutonium, and their order, may be quite different, or they may vanish.", "The magnetic order is undecided, since the lowest states are too close to rank with confidence."]}, "run_times": {"this_property": ["HSE06 single point with band energies, 2 runs (12 atoms, 24 k-points, bands at 5 k-points, spin-polarised): 7.6 to 9.3 min each on 16 vCPUs (Intel Xeon).", "PBEsol+U single point, 2 runs (12 atoms, 10 k-points, spin-polarised): 26 to 43 s each on 4 vCPUs (Intel Xeon).", "PBEsol+U search for the lowest filling of the orbitals (12 atoms, 10 k-points, spin-polarised, light settings): 6.7 min on 4 vCPUs (Intel Xeon).", "r²SCAN+rVV10 single point with independent-particle optics, 2 runs (12 atoms, 120 k-points, spin-polarised): 94 s (1 k-point for the optics, 43 empty bands) and 13 min (83 empty bands, k·p interpolation between the k-points) on 16 vCPUs (Intel Xeon).", "Together these used 8.9 vCPU-hours."]}}